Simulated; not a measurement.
{"material": "amorphous Ge₃₈Si₂₅Te₂₉Se₈", "family": "selector and phase-change alloys", "design": {"base": "Ge", "second": "Te", "second_percent": 29, "third": "Si", "third_percent": 25, "fourth": "Se", "fourth_percent": 8}, "nominal_atomic_percent": {"Ge": 38.0, "Se": 8.0, "Si": 25.0, "Te": 29.0}, "method": "One cell of this glass, which learned potentials quenched from the melt and DFT then relaxed. One cell's values scatter about the glass's. The melts were cooled under a load, which was chosen to bring six trial glasses near their measured densities. So fast a quench leaves more disorder than a real glass has, and the composition may really crystallise or unmix. VASP then calculated the cells in r²SCAN+rVV10 at one k-point, without spin. A cell counts as relaxed if no force is over 0.15 eV/Å. A learned potential proposes how the ions follow a strain or a field, and directions in which it slides are pinned. That can leave one cell's modulus a fifth too high. The moduli are Voigt's averages, an upper bound. Neighbours are counted within 0.4 Å of the sum of their covalent radii but not across four-membered rings, and their means are over the atoms. The mean bond length averages each kind of bond's median. The formation energy is from the elements' crystals and molecules, whose runs had their own cutoff and k-meshes, with no correction. The electrons' responses are plain r²SCAN's. The spectrum is of independent electrons on a finer mesh, with the empty bands raised by HSE06's shift. Tauc's line is fitted where α is 100,000 to 400,000 per cm. The index is at 1550 nm, from that spectrum alone. The index leaves out the defects' absorption, below the Tauc gap or under 0.25 eV in r²SCAN. A nearly gapless cell's index can be a fifth from the others'.", "check_against_measurements": {"summary": "Against measurements on chalcogenide films and glasses, this method's mean error, and its root-mean-square error in a change, were: density 3% low and 4% (32 cases, and 1 with no value); Young's modulus 14% low and 20% (32 cases); index 7% high and 11% (18 cases); dielectric constant κ 4% high and 24% (8 cases, and 2 with no value); Tauc gap 22% low and 29% (27 cases). Over amorphous materials of all sorts, they were 1% high and 2% for 50 bond lengths, and 1% high and 13% for 53 coordination numbers. Between like materials the Tauc gap did no better than predicting no change. There were too few cases to judge dielectric constant κ. No formation energy or thermal conductivity was compared.", "properties": {"density": {"bar": "met", "least_change_taken_as_resolved": "10%"}, "Young's modulus": {"bar": "missed, with an error in a change of 20%, against a bar of 13% and 44% for predicting no change", "least_change_taken_as_resolved": "22%"}, "refractive index": {"bar": "missed, with an error in a change of 11%, against a bar of 3.5% and 22% for predicting no change", "least_change_taken_as_resolved": "13%"}, "mean bond length": {"bar": "missed, with an error in a change of 2.7% among films, against a bar of 2% and 22% for predicting no change", "least_change_taken_as_resolved": "4%"}, "mean coordination number": {"bar": "missed, with an error in a change of 13% (15% among films), against a bar of 10% and 69% for predicting no change", "least_change_taken_as_resolved": "17%"}}, "failed": {"Tauc gap, between like materials": "an error in a change of 29%, against a bar of 9% and 24% for predicting no change"}}, "atoms_in_the_cell": {"Ge": 38, "Se": 8, "Si": 25, "Te": 29}, "density_g_per_cm3": 4.61, "youngs_modulus_gpa": 45.235, "mean_coordination": 3.24, "mean_bond_length_angstrom": 2.497, "formation_energy_ev_per_atom": 0.063, "bulk_modulus_gpa": 30.813, "shear_modulus_gpa": 18.017, "failures": [], "structure_from_the_learned_potential": {"cubic_cell_side_angstrom": 14.137, "positions_angstrom": {"Ge": [[1.308, 8.784, 8.383], [12.571, 3.006, 2.73], [14.044, 10.266, 5.013], [10.208, 3.758, 2.339], [10.993, 9.711, 7.954], [0.957, 7.962, 4.691], [1.8, 11.871, 4.801], [6.259, 13.613, 7.544], [13.547, 10.233, 7.475], [6.318, 13.49, 5.123], [9.5, 8.061, 9.449], [3.467, 8.472, 4.474], [3.709, 10.597, 5.699], [12.01, 13.917, 9.503], [0.888, 6.778, 6.982], [4.818, 0.69, 1.569], [13.925, 6.555, 2.989], [8.526, 6.301, 7.853], [7.042, 1.348, 0.705], [6.837, 7.977, 7.072], [5.411, 12.333, 11.188], [7.613, 9.723, 5.539], [8.619, 2.305, 6.224], [7.357, 1.515, 8.203], [6.652, 0.418, 11.785], [12.102, 11.199, 3.731], [3.764, 13.744, 7.88], [2.141, 12.362, 2.359], [8.508, 0.818, 10.226], [8.232, 2.282, 2.564], [9.202, 6.307, 12.91], [6.771, 10.598, 9.991], [2.509, 6.152, 11.269], [10.529, 5.709, 0.847], [13.919, 3.595, 0.796], [7.519, 4.508, 5.638], [6.952, 5.568, 9.736], [7.929, 4.4, 11.788]], "Se": [[11.868, 0.198, 13.43], [9.188, 11.229, 6.659], [3.023, 0.831, 11.234], [1.222, 10.334, 1.427], [0.202, 12.106, 12.244], [1.14, 1.627, 5.926], [8.013, 10.912, 2.021], [5.225, 7.193, 10.364]], "Si": [[5.845, 11.182, 4.829], [13.651, 3.474, 8.937], [13.261, 14.031, 11.622], [5.5, 8.916, 8.836], [8.682, 9.209, 3.447], [3.479, 9.868, 8.01], [7.935, 12.036, 8.459], [1.17, 1.755, 0.161], [1.762, 13.627, 6.453], [8.532, 9.518, 11.118], [9.736, 12.954, 9.762], [5.746, 10.925, 2.536], [11.824, 7.475, 2.055], [13.087, 10.827, 1.5], [1.213, 5.353, 1.46], [3.299, 2.488, 0.885], [11.727, 2.098, 8.939], [0.54, 14.033, 1.492], [0.921, 1.453, 11.958], [1.504, 2.759, 7.922], [13.343, 12.717, 0.104], [3.284, 1.637, 9.085], [11.013, 9.042, 3.679], [6.518, 2.653, 12.87], [4.375, 12.455, 1.292]], "Te": [[10.043, 2.844, 10.899], [2.702, 4.926, 7.423], [11.213, 2.13, 6.485], [4.969, 6.717, 5.734], [7.681, 6.977, 2.808], [4.295, 0.663, 4.176], [4.469, 4.006, 13.327], [8.025, 13.411, 13.701], [12.124, 8.984, 0.062], [13.248, 4.625, 4.639], [8.678, 0.31, 4.358], [11.069, 6.78, 11.081], [1.057, 8.384, 10.908], [12.214, 4.623, 13.33], [4.637, 8.689, 2.076], [12.879, 5.756, 8.177], [5.415, 3.244, 8.709], [0.026, 12.748, 8.271], [9.683, 5.457, 4.286], [3.165, 11.887, 9.639], [4.152, 11.212, 13.215], [2.089, 6.953, 13.895], [10.267, 11.299, 11.626], [7.739, 8.418, 13.232], [11.149, 7.937, 6.004], [2.752, 3.933, 2.908], [6.341, 3.757, 3.356], [12.879, 0.463, 3.249], [0.53, 3.85, 11.217]]}}, "structure_relaxed_by_dft": {"cubic_cell_side_angstrom": 14.107, "positions_angstrom": {"Ge": [[1.46, 8.699, 8.347], [12.507, 2.923, 2.825], [14.067, 10.161, 5.014], [10.139, 3.761, 2.511], [11.056, 9.863, 8.047], [1.001, 7.907, 4.661], [1.802, 11.802, 4.765], [6.249, 13.58, 7.443], [13.606, 9.996, 7.45], [6.23, 13.496, 5.022], [9.727, 8.047, 9.527], [3.503, 8.416, 4.46], [3.712, 10.567, 5.668], [12.142, 13.972, 9.391], [1.064, 6.711, 6.922], [4.761, 0.695, 1.562], [13.843, 6.501, 3.02], [8.575, 6.348, 8.015], [6.958, 1.452, 0.738], [6.974, 8.082, 7.109], [5.55, 12.361, 11.146], [7.6, 9.809, 5.485], [8.649, 2.37, 6.257], [7.32, 1.497, 8.164], [6.789, 0.482, 11.714], [12.163, 11.089, 3.722], [3.775, 13.695, 7.854], [2.129, 12.299, 2.333], [8.608, 0.93, 10.148], [8.063, 2.441, 2.621], [9.098, 6.256, 12.991], [6.897, 10.651, 9.903], [2.44, 6.058, 11.252], [10.431, 5.617, 0.921], [13.75, 3.497, 0.812], [7.462, 4.564, 5.793], [6.951, 5.79, 9.877], [7.788, 4.426, 11.816]], "Se": [[11.861, 0.133, 13.369], [9.158, 11.415, 6.413], [2.997, 0.906, 11.215], [1.226, 10.267, 1.353], [0.312, 12.083, 12.231], [1.059, 1.5, 5.906], [8.001, 10.897, 1.957], [5.13, 7.328, 10.346]], "Si": [[5.802, 11.182, 4.749], [13.716, 3.45, 8.831], [13.269, 13.964, 11.564], [5.557, 8.99, 8.803], [8.651, 9.201, 3.405], [3.538, 9.921, 8.014], [8.028, 12.077, 8.307], [1.077, 1.691, 0.173], [1.731, 13.498, 6.473], [8.621, 9.521, 11.064], [9.848, 13.011, 9.651], [5.735, 10.897, 2.47], [11.764, 7.413, 2.075], [13.054, 10.733, 1.476], [1.061, 5.283, 1.429], [3.178, 2.44, 0.89], [11.797, 2.097, 8.824], [0.505, 13.939, 1.505], [0.874, 1.484, 11.919], [1.575, 2.733, 7.812], [13.322, 12.621, 0.096], [3.305, 1.643, 9.043], [10.974, 9.001, 3.684], [6.391, 2.68, 12.858], [4.366, 12.426, 1.272]], "Te": [[9.807, 3.261, 10.443], [2.859, 4.811, 7.206], [11.201, 1.734, 6.42], [5.066, 6.794, 5.8], [7.633, 6.947, 2.802], [4.185, 0.709, 4.142], [4.316, 3.976, 13.302], [8.085, 13.523, 13.732], [12.059, 8.904, 0.055], [13.169, 4.58, 4.715], [8.571, 0.413, 4.317], [11.065, 6.624, 11.263], [0.947, 8.258, 10.838], [11.797, 4.09, 13.381], [4.596, 8.667, 2.018], [12.984, 5.755, 8.098], [5.398, 3.19, 8.843], [0.143, 12.509, 8.264], [9.572, 5.551, 4.395], [3.228, 11.92, 9.708], [4.405, 11.124, 13.179], [1.898, 6.897, 13.831], [10.215, 11.431, 11.636], [7.751, 8.483, 13.19], [11.117, 8.019, 6.06], [2.568, 3.843, 2.925], [6.16, 3.824, 3.557], [12.805, 0.348, 3.252], [0.364, 3.874, 11.216]]}}, "run_times": ["melt and quench on a learned NEP in LAMMPS, and an anneal on PET-MAD-S 1.6, 6 runs (100 atoms): 1,102 to 1,554 s each on 4 vCPUs (AMD EPYC).", "r²SCAN+rVV10 relaxation in VASP, 6 runs (100 atoms): 507 to 854 s each on 16 vCPUs (AMD EPYC, Intel Xeon).", "r²SCAN response to a field in VASP, with no result, 2 runs: 57 to 80 s each on 16 vCPUs (AMD EPYC).", "r²SCAN+rVV10 elastic constants in VASP, 6 runs (100 atoms): 737 to 1,215 s each on 16 vCPUs (AMD EPYC, Intel Xeon).", "HSE06 levels in VASP, 4 runs (100 atoms): 126 to 149 s each on 16 vCPUs (AMD EPYC).", "r²SCAN optical spectrum in VASP, 4 runs (100 atoms): 361 to 789 s each on 16 vCPUs (AMD EPYC, Intel Xeon).", "r²SCAN response to a field in VASP, 2 runs (100 atoms): 1,627 to 1,932 s each on 16 vCPUs (AMD EPYC, Intel Xeon).", "r²SCAN+rVV10 force constants in VASP, 2 runs (100 atoms): 588 to 713 s each on 16 vCPUs (AMD EPYC, Intel Xeon)."]}